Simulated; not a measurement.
{"formula": "Ag2GaBO4", "space_group": "I-4", "property": "Raman spectrum", "method": {"name": "harmonic modes at Γ, from force constants, Born charges and Raman tensors by perturbation theory in r²SCAN, with Placzek's formula for a powder's areas at 532 nm and 300 K, off resonance", "program": "The DFT code, with our own scripts for the modes, their symmetries and their areas", "known_error": "In our tests on 40 insulators, half of 110 measured Raman lines were met within 1.4%, and nine in ten within 7%; the line of largest area was the one that is measured strongest in 8 of 10 crystals (whose spectra we took from memory), and no efficiency was set against a measured one."}, "notes": ["Strongest means of largest area. Widths aren't calculated, and a narrow line may stand taller.", "Only a few kinds of bond are examined in naming a mode's motion, so it may also stretch others.", "Stability away from Γ wasn't calculated.", "The remaining notes are on the crystal's structure and ground state.", "r²SCAN puts Cu's and Ag's filled d levels too high, so such a compound's gap is typically 0.8 to 1.5 eV too narrow, and can close."], "caution": "Some of these results are doubtful; see the notes after them.", "structure": {"cell": {"a": 4.894, "c": 7.507}, "sites": [["Ag", "2a", 0, 0, 0], ["Ag", "2c", 0, 0.5, 0.25], ["Ga", "2b", 0, 0, 0.5], ["B", "2d", 0, 0.5, 0.75], ["O", "8g", 0.1277, 0.2842, 0.6385]], "relaxed_in": "r²SCAN", "starting_structure": "a calculated one from the Alexandria database"}, "values": {"lines_allowed_by_symmetry": 15, "strongest_line_cm-1": 882, "strongest_line_percent_of_area": 28, "strongest_line_efficiency_1e-9_per_cm_per_sr": 120, "total_efficiency_1e-9_per_cm_per_sr": 440, "lines": [{"frequency_cm-1": 64, "symmetry": "E", "area_percent_of_strongest": 6, "kinetic_energy_and_motion": "Ag 84%"}, {"frequency_cm-1": 77, "symmetry": "B", "area_percent_of_strongest": 16, "kinetic_energy_and_motion": "Ag 99%"}, {"frequency_cm-1": 96, "symmetry": "B", "area_percent_of_strongest": 19, "kinetic_energy_and_motion": "Ag 40%, Ga 32%, O 24%"}, {"frequency_cm-1": 147, "symmetry": "E", "area_percent_of_strongest": 6, "kinetic_energy_and_motion": "Ag 40%, Ga 34%, O 23%"}, {"frequency_cm-1": 216, "symmetry": "E", "area_percent_of_strongest": 2, "kinetic_energy_and_motion": "O 74%; turns BO₄ groups"}, {"frequency_cm-1": 301, "symmetry": "B", "area_percent_of_strongest": 2, "kinetic_energy_and_motion": "O 58%, Ga 40%"}, {"frequency_cm-1": 384, "symmetry": "E", "area_percent_of_strongest": 2, "kinetic_energy_and_motion": "O 64%, Ga 29%"}, {"frequency_cm-1": 394, "symmetry": "A", "area_percent_of_strongest": 43, "kinetic_energy_and_motion": "O 100%; bends BO₄ groups"}, {"frequency_cm-1": 447, "symmetry": "A", "area_percent_of_strongest": 51, "kinetic_energy_and_motion": "O 100%; turns BO₄ groups"}, {"frequency_cm-1": 517, "symmetry": "B", "area_percent_of_strongest": 10, "kinetic_energy_and_motion": "O 99%; bends BO₄ groups"}, {"frequency_cm-1": 652, "symmetry": "B", "area_percent_of_strongest": 22, "kinetic_energy_and_motion": "O 72%, B 20%; bends BO₄ groups"}, {"frequency_cm-1": 700, "symmetry": "E", "area_percent_of_strongest": 36, "kinetic_energy_and_motion": "O 80%; bends BO₄ groups"}, {"frequency_cm-1": 834, "symmetry": "B", "area_percent_of_strongest": 23, "kinetic_energy_and_motion": "B 71%, O 28%; stretches B–O antisymmetrically"}, {"frequency_cm-1": 844, "symmetry": "E", "area_percent_of_strongest": 23, "kinetic_energy_and_motion": "B 73%, O 27%; stretches B–O antisymmetrically"}, {"frequency_cm-1": 882, "symmetry": "A", "area_percent_of_strongest": 100, "kinetic_energy_and_motion": "O 100%; stretches B–O symmetrically"}], "optical_modes_by_where_symmetry_allows_them": {"Raman": "3A", "Raman and infrared": "6B + 6E"}, "mean_electronic_permittivity": 4.51}, "ground_state": {"method": "r²SCAN", "program": "dft", "energy_above_hull_meV_per_atom": 77, "magnetic_order": "none"}, "notes_on_the_results": {"notes": ["In the vibration at 882 cm⁻¹, with the largest move of an atom taken as 0.1 Å, the first-order changes of length include +0.10 Å for B–O (1.49 Å long), −0.09 Å for Ga–O (1.85 Å long) and −0.04 to −0.01 Å for Ag–O (2.35 to 2.44 Å long, and changing most at 2.44).", "With a least direct gap of only 1.25 eV in r²SCAN, the Raman strengths are rough, and in our test a gap of 1.2 eV gave ZnO the wrong strongest line. They grow fast as a gap narrows, so any error in the gap shows in them, and a laser of 2.33 eV that is near the real gap, or above it, gives other strengths, by resonance.", "Polar modes are given at their transverse frequencies, with only the Raman area that is scattered within about 15 cm⁻¹ of those. Their longitudinal and oblique waves scatter at other frequencies, up to 954 cm⁻¹, and are left out of the lines, the total and the shares."]}, "run_times": {"this_property": ["r²SCAN DFPT Γ-point phonons, permittivity and Born charges with their ground state (8 atoms, 245 k-points, further k-points of its own for the field's response): 1.9 min on 4 vCPUs (Intel Xeon 6975P-C).", "r²SCAN DFPT Raman tensors and χ⁽²⁾ with their ground state (8 atoms, 5×5×5 k-mesh, 8×8×8 k-mesh for the density and further k-points of its own for the field's response): 98 s on 16 vCPUs (AMD EPYC).", "Together these used 34 vCPU-minutes."]}}